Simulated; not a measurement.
{"formula": "Na2MnI2Br2", "space_group": "Cmmm", "property": "relaxed structure and formation energy", "method": {"name": "r²SCAN+U+rVV10 (U = 1.7 eV on Mn)", "program": "our DFT code", "known_error": "On oxides and halides with a U in our tests, it missed measured formation enthalpies by 0.03 eV per atom and volumes by 2% on average. Its competing phases and elements may have used any of our builds. Put on one zero, their energies agreed within 0.13 meV per atom in nine of ten, but about one magnetic run in fifty ended in another state."}, "notes": ["A learned potential took the relaxation's first steps, and DFT finished it. No distortion of lower symmetry was looked for, except any that an order of spins or orbitals brings, so the crystal may be unstable against one.", "The values with spin–orbit coupling rest on a further run, with no atom moved and the spins started along c. All the others leave it out. In our tests on six compounds, our DFT code and VASP differed by 0.01 eV per atom on average in the coupling's effect on the formation energy.", "The hull is built from a list of measured and predicted phases of these elements, in the same method. Most of those were relaxed by a learned potential and then loosely by DFT, which in a few left the potential's cell as it was.", "The energies of the metals with a U, and of O₂, F₂ and Cl₂, each have a shift that is fitted to measured formation enthalpies.", "The formation energy is relative to bcc Na, Mn's fitted energy, solid I₂ and solid Br₂.", "Our list of phases has no other structure of this formula, so none was compared.", "Its gap is called direct or indirect in the zone of the magnetic cell, which is twice as large as the crystal's primitive cell and folds its bands.", "In our tests on five chlorides and bromides, the gap in r²SCAN with a U was up to 1.5 eV too narrow.", "r²SCAN+U+rVV10 can choose the wrong magnetic order, or give one to a crystal that really has none."], "structure": {"cell": {"a": 8.259, "b": 12.515, "c": 4.134}, "sites": [["Na", "4e", 0.25, 0.25, 0], ["Mn", "2c", 0.5, 0, 0.5], ["I", "4g", 0.2504, 0, 0], ["Br", "4j", 0, 0.2801, 0.5]], "relaxed_in": "r²SCAN+U+rVV10 (U = 1.7 eV on Mn)", "before_relaxation": {"source": "a calculated one, made by putting other elements into a structure from the Materials Project or the Crystallography Open Database and relaxing it with the learned potential PET-OMat", "space_group": "Cmmm", "cell": {"a": 8.49, "b": 12.891, "c": 4.173}, "sites": [["Na", "4e", 0.25, 0.25, 0], ["Mn", "2c", 0.5, 0, 0.5], ["I", "4g", 0.2596, 0, 0], ["Br", "4j", 0, 0.2864, 0.5]]}}, "values": {"formation_energy_eV_per_atom": -1.378, "energy_above_hull_meV_per_atom": 14, "band_gap_eV": 3.19, "gap_is_direct": true, "least_direct_gap_eV": 3.19, "density_g_per_cm3": 4.0, "volume_Å3_per_atom": 30.52, "magnetic_order": "antiferromagnetic", "kind_of_order_is_decided_in_this_method": true, "net_moment_μB_per_formula_unit": 0.0, "formation_energy_with_spin_orbit_eV_per_atom": -1.368, "band_gap_with_spin_orbit_eV": 3.12, "dimensions_of_bonding": 3, "is_polar": false, "nearest_neighbours_Å": {"Mn–Br": 2.75, "Mn–I": 2.92, "Na–Br": 2.95}, "neighbours": {"Na": "4 Br at 2.95 Å and 2 I at 3.13 Å [NaBr₄I₂ octahedron, angles 83 to 97°]", "Mn": "2 Br at 2.75 Å and 4 I at 2.92 Å [MnBr₂I₄ octahedron]", "I": "2 Mn at 2.92 Å and 2 Na at 3.13 Å", "Br": "1 Mn at 2.75 Å and 4 Na at 2.95 Å"}, "lowest_mixture_of_other_formulas": [{"formula": "NaBr", "space_group": "Fm-3m", "share_of_atoms": 0.571, "formation_energy_eV_per_atom": -1.8, "structure_is_from": "the Materials Project"}, {"formula": "MnI2", "space_group": "P-3m1", "share_of_atoms": 0.429, "formation_energy_eV_per_atom": -0.848, "structure_is_from": "the Materials Project"}], "energy_above_that_mixture_meV_per_atom": 14}, "notes_on_the_results": {"notes": ["Through its 2 I and 4 Br, Na shares edges with 4 Na and 4 Mn, and corners with 6 Na (Na–Br/I–Na 165 to 180°). Through its 4 I and 2 Br, Mn shares edges with 8 Na and 2 Mn.", "Occupations of the d shells' natural orbitals, out of 1 for each spin, with U = 1.7 eV on Mn: Mn, majority 1.00 × 5 and minority 0.11, 0.10, 0.02 × 3."]}, "run_times": {"relaxation_and_ground_state": ["Our DFT code, r²SCAN+U+rVV10 single point, 10 runs (spin-polarised): from 11 s (7 atoms, 48 k-points, light settings) to 34 s (7 atoms, 180 k-points) on 4 vCPUs (Intel Xeon), summing to 3.3 min.", "Our DFT code, r²SCAN+U+rVV10 single point, 2 runs (spin-polarised): 12 s (7 atoms, 320 k-points) and 41 s (14 atoms, 160 k-points) on 16 vCPUs.", "Our DFT code, r²SCAN+U+rVV10 relaxation (7 atoms, 54 k-points, spin-polarised, 5 steps): 18 s on 16 vCPUs (Intel Xeon).", "Our DFT code, r²SCAN+U+rVV10 single point with band energies, 3 runs (14 atoms, spin-polarised): from 8 s (16 k-points, bands at 12 k-points) to 22 s (160 k-points, bands at 68 k-points) on 16 vCPUs, summing to 49 s.", "Our DFT code, r²SCAN+U+rVV10+SOC single point with band energies (14 atoms, 16 k-points, bands at 12 k-points): 38 s on 16 vCPUs (Intel Xeon).", "Together these used 55 vCPU-minutes."]}}